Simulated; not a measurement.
{"formula": "C8H18N2NiS2", "space_group": "Pc", "property": "electric field gradients and quadrupole couplings", "method": {"name": "r²SCAN+rVV10", "program": "our DFT code", "known_error": "In our tests on 74 crystals, 83 quadrupole couplings of various elements lay typically 10% from the measured ones, and within 25% four times in five, though small ones can be far off."}, "notes": ["The gradients are for atoms at rest. Vzz is the tensor's principal value of largest size. A coupling is the size of eQVzz/h, for the isotope's tabulated quadrupole moment Q (Stone, IAEA, INDC(NDS)-0833, 2021). A site's number counts its element's sites in the structure's order.", "The gradient at Ni is less sure than the known error says. In our repeats of gradients over 0.3 × 10²¹ V/m² that passed our other checks, our DFT code's and VASP's sizes differed by over a quarter at 17 of 48 sites of Ni and 12 of 44 of Ir, against 4% of all others.", "Our tests had no ²H, and no ¹⁴N in a molecule. Where water or a CH₃, NH₃ or NH₄ group turns, a measured coupling is an average, and can be far smaller."], "caution": "The crystal's structure or ground state is in some doubt; see the notes after the results.", "values": {"sites": {"N1": {"Vzz_1e21_V_per_m2": -6.36, "asymmetry": 0.09, "Vzz_axis": "at 71° to its shortest bond (to C)", "isotope": "14N", "quadrupole_coupling_size_MHz": 3.14, "highest_NQR_line_MHz": 2.43}, "N2": {"Vzz_1e21_V_per_m2": -6.16, "asymmetry": 0.05, "Vzz_axis": "at 70° to its shortest bond (to C)", "isotope": "14N", "quadrupole_coupling_size_MHz": 3.04, "highest_NQR_line_MHz": 2.32}, "H1": {"Vzz_1e21_V_per_m2": 2.66, "asymmetry": 0.06, "isotope": "2H", "quadrupole_coupling_size_MHz": 0.184, "highest_NQR_line_MHz": 0.141}, "H2": {"Vzz_1e21_V_per_m2": 2.61, "asymmetry": 0.05, "isotope": "2H", "quadrupole_coupling_size_MHz": 0.18, "highest_NQR_line_MHz": 0.137}, "H3": {"Vzz_1e21_V_per_m2": 2.59, "asymmetry": 0.06, "isotope": "2H", "quadrupole_coupling_size_MHz": 0.179, "highest_NQR_line_MHz": 0.137}, "H4": {"Vzz_1e21_V_per_m2": 2.6, "asymmetry": 0.06, "isotope": "2H", "quadrupole_coupling_size_MHz": 0.18, "highest_NQR_line_MHz": 0.137}, "H5": {"Vzz_1e21_V_per_m2": 2.68, "asymmetry": 0.07, "isotope": "2H", "quadrupole_coupling_size_MHz": 0.185, "highest_NQR_line_MHz": 0.142}, "H6": {"Vzz_1e21_V_per_m2": 2.65, "asymmetry": 0.08, "isotope": "2H", "quadrupole_coupling_size_MHz": 0.183, "highest_NQR_line_MHz": 0.141}, "H7": {"Vzz_1e21_V_per_m2": 2.67, "asymmetry": 0.07, "isotope": "2H", "quadrupole_coupling_size_MHz": 0.184, "highest_NQR_line_MHz": 0.142}, "H8": {"Vzz_1e21_V_per_m2": 2.82, "asymmetry": 0.06, "isotope": "2H", "quadrupole_coupling_size_MHz": 0.195, "highest_NQR_line_MHz": 0.149}, "H9": {"Vzz_1e21_V_per_m2": 2.62, "asymmetry": 0.06, "isotope": "2H", "quadrupole_coupling_size_MHz": 0.181, "highest_NQR_line_MHz": 0.138}, "H10": {"Vzz_1e21_V_per_m2": 2.81, "asymmetry": 0.02, "isotope": "2H", "quadrupole_coupling_size_MHz": 0.194, "highest_NQR_line_MHz": 0.146}, "H11": {"Vzz_1e21_V_per_m2": 2.74, "asymmetry": 0.01, "isotope": "2H", "quadrupole_coupling_size_MHz": 0.189, "highest_NQR_line_MHz": 0.143}, "H12": {"Vzz_1e21_V_per_m2": 2.5, "asymmetry": 0.06, "isotope": "2H", "quadrupole_coupling_size_MHz": 0.173, "highest_NQR_line_MHz": 0.132}, "H13": {"Vzz_1e21_V_per_m2": 2.8, "asymmetry": 0.01, "isotope": "2H", "quadrupole_coupling_size_MHz": 0.193, "highest_NQR_line_MHz": 0.145}, "H14": {"Vzz_1e21_V_per_m2": 2.75, "asymmetry": 0.02, "isotope": "2H", "quadrupole_coupling_size_MHz": 0.19, "highest_NQR_line_MHz": 0.143}, "H15": {"Vzz_1e21_V_per_m2": 2.65, "asymmetry": 0.07, "isotope": "2H", "quadrupole_coupling_size_MHz": 0.183, "highest_NQR_line_MHz": 0.14}, "H16": {"Vzz_1e21_V_per_m2": 2.79, "asymmetry": 0.06, "isotope": "2H", "quadrupole_coupling_size_MHz": 0.193, "highest_NQR_line_MHz": 0.148}, "H17": {"Vzz_1e21_V_per_m2": 2.57, "asymmetry": 0.06, "isotope": "2H", "quadrupole_coupling_size_MHz": 0.178, "highest_NQR_line_MHz": 0.136}, "H18": {"Vzz_1e21_V_per_m2": 2.71, "asymmetry": 0.04, "isotope": "2H", "quadrupole_coupling_size_MHz": 0.187, "highest_NQR_line_MHz": 0.143}, "Ni": {"Vzz_1e21_V_per_m2": -16.5, "asymmetry": 0.08, "isotope": "61Ni", "quadrupole_coupling_size_MHz": 64.6, "highest_NQR_line_MHz": 32.3}, "C1": {"Vzz_1e21_V_per_m2": 3.0, "asymmetry": 0.29}, "C2": {"Vzz_1e21_V_per_m2": 2.95, "asymmetry": 0.31}, "C3": {"Vzz_1e21_V_per_m2": 3.3, "asymmetry": 0.21}, "C4": {"Vzz_1e21_V_per_m2": 2.76, "asymmetry": 0.39}, "C5": {"Vzz_1e21_V_per_m2": 1.72, "asymmetry": 0.32}, "C6": {"Vzz_1e21_V_per_m2": 1.84, "asymmetry": 0.27}, "C7": {"Vzz_1e21_V_per_m2": 3.04, "asymmetry": 0.34}, "C8": {"Vzz_1e21_V_per_m2": 2.91, "asymmetry": 0.19}, "S1": {"Vzz_1e21_V_per_m2": 20.8, "asymmetry": 0.68, "isotope": "33S", "quadrupole_coupling_size_MHz": 34.9, "highest_NQR_line_MHz": 18.7}, "S2": {"Vzz_1e21_V_per_m2": 21.4, "asymmetry": 0.77, "isotope": "33S", "quadrupole_coupling_size_MHz": 35.9, "highest_NQR_line_MHz": 19.7}}}, "structure": {"cell": {"a": 8.555, "b": 9.106, "c": 7.562, "beta": 113.86}, "sites": [["N", "2a", 0, 0.2301, 0], ["N", "2a", 0.3355, 0.2296, 0.2364], ["H", "2a", 0.0114, -0.0029, 0.0222], ["H", "2a", 0.055, 0.3618, 0.2455], ["H", "2a", 0.2066, 0.0506, 0.2919], ["H", "2a", 0.2645, 0.1883, 0.4724], ["H", "2a", 0.2913, 0.4505, 0.2937], ["H", "2a", 0.4262, 0.0206, 0.2153], ["H", "2a", 0.4658, 0.3634, 0.4819], ["H", "2a", 0.4821, 0.4222, 0.2637], ["H", "2a", 0.5554, 0.1168, 0.427], ["H", "2a", 0.6659, 0.0933, 0.1527], ["H", "2a", 0.6737, 0.2714, 0.247], ["H", "2a", 0.7556, 0.3317, 0.9056], ["H", "2a", 0.7652, 0.2469, 0.6044], ["H", "2a", 0.7891, 0.4383, 0.6045], ["H", "2a", 0.8019, 0.074, 0.941], ["H", "2a", 0.9119, 0.0672, 0.7846], ["H", "2a", 0.9354, 0.4504, 0.9503], ["H", "2a", 0.9462, 0.1982, 0.2501], ["Ni", "2a", 0.2089, 0.2541, 0.9608], ["C", "2a", 0.0456, 0.2447, 0.211], ["C", "2a", 0.2157, 0.1694, 0.3161], ["C", "2a", 0.398, 0.3753, 0.3247], ["C", "2a", 0.4801, 0.1282, 0.2702], ["C", "2a", 0.5871, 0.1833, 0.1664], ["C", "2a", 0.85, 0.3374, 0.6788], ["C", "2a", 0.8767, 0.3455, 0.8884], ["C", "2a", 0.9271, 0.0829, 0.9332], ["S", "2a", 0.058, 0.3137, 0.6648], ["S", "2a", 0.4458, 0.2486, 0.9241]], "relaxed_in": "r²SCAN+rVV10", "starting_structure": "a measured one from the Crystallography Open Database"}, "ground_state": {"method": "r²SCAN+rVV10", "program": "our DFT code", "energy_above_hull_meV_per_atom": 135, "magnetic_order": "none"}, "notes_on_the_results": {"notes": ["By Löwdin's projections, N1's p orbital along the axis of Vzz holds 1.53 electrons, and the two across it 1.17 each on average; N2's p orbital along the axis of Vzz holds 1.53 electrons, and the two across it 1.18 each on average. These counts move charge from anions to cations, so they compare only between sites with like neighbours, and to about 0.03 electron. In our tests such counts followed large changes of a gradient, but not always those of about 10%.", "The remaining notes are on the crystal's structure and ground state.", "Its volume ends 7% smaller than in the measured structure from which it began. The calculation leaves out thermal and zero-point expansion.", "In our tests on crystals of molecules, so narrow a gap in r²SCAN+rVV10 was typically 40 to 50% narrower than HSE06's."]}, "run_times": {"this_property": ["Our DFT code, r²SCAN+rVV10 single point with electric field gradients (62 atoms, 72 k-points): 32 s on 16 vCPUs (AMD EPYC).", "Our DFT code, r²SCAN+rVV10 single point (62 atoms, 72 k-points): 42 s on 16 vCPUs (AMD EPYC).", "Together these used 20 vCPU-minutes."]}}